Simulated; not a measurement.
{"formula": "PtS2", "space_group": "P-3m1", "property": "the optical frequencies, with the atoms that move in each", "method": {"name": "lattice dynamics at Γ, starting from the crystal as relaxed in optB86b-vdW", "program": "VASP 6.6.1", "run_in": "optB86b-vdW", "as_run": ["VASP calculated the vibrations at Γ from displacements in optB86b-vdW, for the relaxed crystal."], "in_general": "The harmonic frequencies at the zone centre of the primitive cell are calculated in the ground state's own method and magnetic order, for a metal or an insulator. They leave out the longitudinal shift, anharmonicity and the rest of the zone, so they can't show that a crystal is stable. Against 15 or more crystals' measurements, r²SCAN's and HSE06's highest frequency was typically 2 or 3% off, more if soft. Our DFT code gives the force constants, or VASP the forces on displaced atoms, from which our own scripts take them. The scripts impose the crystal's symmetry and the acoustic sum rule, and find the modes."}, "notes": ["VASP calculated the vibrations at Γ from displacements in optB86b-vdW, for the relaxed crystal."], "structure": {"cell": {"a": 3.584, "c": 4.929}, "sites": [["Pt", "1a", 0, 0, 0], ["S", "2d", "1/3", "2/3", 0.2479]], "relaxed_in": "optB86b-vdW", "starting_structure": "a measured one from the Crystallography Open Database"}, "values": {"lowest_optical_vibration_at_Γ_in_cm⁻¹": 290, "highest_vibration_at_Γ_without_the_longitudinal_shift_in_cm⁻¹": 327}, "notes_on_the_results": {"notes": ["Optical vibrations at Γ in cm⁻¹, each with the element that has the largest share of its kinetic energy: 290 (×2, 100% S), 299 (×2, 75% S), 317 (75% S), 327 (100% S). In a polar crystal these are the transverse frequencies.", "Each element's frequency in cm⁻¹, if one of its atoms moved in every primitive cell, all in step, with the other atoms held, as a root mean square over sites and directions: Pt 152 and S 285. That leaves out the forces between an atom and its own copies, the nearest 3.6 Å away, so an atom that moved alone could be far faster. The root mean square of all the frequencies at Γ, with the three acoustic ones as zero, is 248 cm⁻¹."]}, "run_times": {"this_calculation": ["VASP, optB86b-vdW forces in one displaced cell for Γ phonons, 3 runs (3 atoms, 864 k-points): 60 to 70 s each on 16 vCPUs (Intel Xeon), summing to 3.2 min."]}}